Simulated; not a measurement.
{"formula": "La3NiIr2Sn3", "space_group": "P-62m", "property": "optical response and colour of a metal", "method": {"name": "r²SCAN", "program": "dft", "known_error": "In our tests on 21 metals, its reflectance near 633 nm missed the measured one by 4 percentage points in the median, but by 19 to 28 in copper, TiN and AuAl₂, and in an earlier test by 38 in VN."}, "notes": ["The spectrum is that of independent particles, without local fields or spin–orbit coupling. The free electrons' damping isn't calculated, but taken as 0.1 eV. The transitions between bands are smeared by 0.1 eV, and their lifetimes, which would smooth peaks and dips, are left out.", "A reflectance is a flat surface's at normal incidence, and the colour is that of its mirror reflection in daylight. They and ε are means over polarisations. The film is free-standing and has that mean ε, and the sunlight is AM1.5G. The sphere is far smaller than the wavelength, and a value for a range is a mean over photon energy. The dip is the lowest clear local minimum from 390 to 750 nm, and its place is only rough.", "r²SCAN misplaces the f levels of La, so the transitions from or to them are unreliable.", "The lowest plasmon is taken as the first energy at which ε₁ rises through zero with an ε₂ under 2, or under 5 if that zero is sharp. The strongest peak of energy loss can lie far higher. Over 8 eV ε₁ often grazes zero, so the plasmon can be many eV wide, and another zero could have counted. Its energy hasn't been tested against measurement."], "values": {"unscreened_plasma_energy_of_free_electrons_eV": 2.91, "least_unscreened_plasma_energy_over_polarisations_eV": 2.37, "polarisation_of_plasmon_and_onset": "along c", "lowest_plasmon_eV": 14.14, "interband_onset_eV": null, "reflectance_percent": {"450 nm": 49, "550 nm": 48, "633 nm": 52, "650 nm": 53}, "permittivity_at_633_nm": {"ε1": 3.0, "ε2": 20}, "dip_in_reflectance": {"wavelength_nm": 520, "reflectance_percent": 47}, "interband_ε2": {"0.5 eV": 44, "0.75 eV": 23, "1 eV": 29, "1.25 eV": 31, "1.5 eV": 28, "2 eV": 19, "3 eV": 18, "5 eV": 9.9}, "colour_CIELAB": {"L*": 75, "a*": 3, "b*": -1, "C*": 3}, "sunlight_absorbed_by_an_opaque_piece_percent": 47, "daylight_through_a_10_nm_film_percent": 25, "width_of_hyperbolic_range_eV": 0.0, "absorption_of_a_small_sphere_in_water_um2_per_um3": {"400 to 700 nm": 12, "700 to 1350 nm": 4.3}, "mean_interband_ε2_from_800_to_2500_nm": 29}, "structure": {"cell": {"a": 7.545, "c": 4.144}, "sites": [["La", "3f", 0.4177, 0, 0], ["Ni", "1a", 0, 0, 0], ["Ir", "2d", "1/3", "2/3", 0.5], ["Sn", "3g", 0.7583, 0, 0.5]], "relaxed_in": "r²SCAN", "starting_structure": "a calculated one from the Open Quantum Materials Database"}, "ground_state": {"method": "r²SCAN", "program": "dft", "energy_above_hull_meV_per_atom": 2, "magnetic_order": "none"}, "notes_on_the_results": {"notes": ["The free electrons' plasma energy is 2.91 eV (2.4 across c and 3.8 along c). The plasmon is given for light polarised along c, where the crystal conducts best. That polarisation's ε₁ first rises through zero at 0.75 eV, but with an ε₂ of 15 that is too damped to count as a plasmon. The lowest zero that is sharp, or has little loss, is the plasmon at 14.14 eV.", "Up to 8 eV, the mean ε₂ of the transitions between bands has a local peak of 31 at 1.2 eV. For light polarised along c, the ε₂ of the transitions between bands is already over 1 at 0.3 eV, the lowest energy that is looked at, so no onset is given. A clear window, in which it stays under 1 just above the plasmon, is looked for only where the plasmon lies under 5 eV.", "The absorption of a small sphere of it in water has no strong, clear peak between 0.5 and 5 eV, but rises to 53 μm² per μm³ by 5 eV. The sphere's plasmon needs ε₁ near −3.5 and a small ε₂.", "From 3.23 eV to 3.63 eV, ε₁ is negative for one polarisation and positive for another, and that is the widest of several such stretches. But to count as hyperbolic it has to be larger in size than ε₂ in both, and no such range is 0.05 eV wide. Within that stretch it comes nearest at 3.48 eV, where ε is 1.6 + 16i across c and −1.6 + 15i along c."]}, "run_times": {"this_property": ["r²SCAN single point with independent-particle optics (9 atoms, 396 k-points, 174 bands, k·p interpolation between the k-points): 2.6 min on 4 vCPUs (AMD EPYC)."]}}